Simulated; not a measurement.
{"formula": "ZnTa2O6", "space_group": "Imm2", "property": "effective masses", "method": {"name": "r²SCAN without spin–orbit coupling or phonons, as the bare bands' conductivity masses, averaged over each edge's carriers at 300 K", "program": "The DFT code and BoltzTraP2 26.3.1", "known_error": "In our tests against HSE06 with spin–orbit coupling, r²SCAN's mean masses were 8% off for the electrons of 12 semiconductors and 13% off for the holes of nine, which were mostly too light."}, "notes": ["A carrier's mass is the harmonic mean over directions.", "The distance to the next band is the least at one k-point, among the states within 0.1 eV of the edge.", "Spin–orbit coupling on its heavy atoms can change the masses markedly.", "Coordinates of k are in the reciprocal axes of the conventional cell.", "The remaining notes are on the crystal's structure and ground state.", "In a wide-gap oxide of Ti, V, Nb, Ta, Mo or W, the gap in r²SCAN is typically 0 to 15% below the measured edge of absorption, by our tests."], "values": {"electron_mass_mₑ": 0.85, "electron_masses_by_direction_mₑ": {"along b": 0.63, "along a": 0.97, "along c": 1.1}, "electron_density_of_states_mass_mₑ": 1.4, "effective_density_of_conduction_states_at_300_K_per_cm3": 4.4e+19, "conduction_bottom_at": "Γ", "distance_to_the_next_conduction_band_eV": 0.25, "hole_mass_mₑ": 2.2, "hole_masses_by_direction_mₑ": {"along a": 1.3, "along c": 3.2, "along b": 4.1}, "hole_density_of_states_mass_mₑ": 3.6, "effective_density_of_valence_states_at_300_K_per_cm3": 1.7e+20, "valence_top_at": "near k = (0, 0.29, 0)", "distance_to_the_next_valence_band_eV": 0.23}, "structure": {"cell": {"a": 5.625, "b": 7.483, "c": 5.152}, "sites": [["Zn", "2a", 0, 0, 0], ["Ta", "4d", 0, 0.2562, 0.468], ["O", "2a", 0, 0, 0.6196], ["O", "2b", 0, 0.5, 0.352], ["O", "8e", 0.2277, 0.1842, 0.1815]], "relaxed_in": "r²SCAN", "starting_structure": "a calculated one from the Alexandria database"}, "ground_state": {"method": "r²SCAN", "program": "dft", "energy_above_hull_meV_per_atom": 47, "magnetic_order": "none"}, "notes_on_the_results": {"notes": ["The remaining notes are on the crystal's structure and ground state.", "The crystal lies 47 meV per atom above another structure of this formula, a measured one (COD 2002311) in space group Pbcn."]}, "run_times": {"this_property": ["r²SCAN single point with band energies, 2 runs (9 atoms, 75 k-points): 6 s (bands at 1 k-point) and 14 s (bands at 95 k-points) on 4 vCPUs (AMD EPYC).", "r²SCAN single point with band energies, 4 runs (9 atoms, 75 k-points): from 9 s (bands at 286 k-points) to 13 s (bands at 320 k-points) on 16 vCPUs (AMD EPYC), summing to 41 s.", "BoltzTraP2, band interpolation and Boltzmann transport (9 atoms, 5 bands, 602 irreducible k-points): 8 s on 4 vCPUs (Intel Xeon).", "Together these used 13 vCPU-minutes."]}}